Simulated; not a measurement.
{"formula": "Nb3W2Mo2", "space_group": "P-1", "property": "electric field gradients and quadrupole couplings", "method": {"name": "r²SCAN", "program": "dft", "known_error": "In our tests on 74 crystals, 83 quadrupole couplings of various elements lay typically 10% from the measured ones, and within 25% four times in five, though small ones can be far off."}, "notes": ["The gradients are for atoms at rest. Vzz is the tensor's principal value of largest size. A coupling is the size of eQVzz/h, for the isotope's tabulated quadrupole moment Q (Stone, IAEA, INDC(NDS)-0833, 2021). A site's number counts its element's sites in the structure's order.", "Spin–orbit coupling is left out, which can move the gradients at and beside W. In our tests it moved some heavy elements' by next to nothing, and Bi's in Bi₂Se₃ by over half.", "We haven't compared a gradient at W with measurement, so the known error doesn't cover it."], "caution": "Some of these results are doubtful; see the notes after them.", "structure": {"cell": {"a": 2.79, "b": 6.985, "c": 6.985, "alpha": 118.09, "beta": 97.78, "gamma": 97.35}, "sites": [["Nb", "1a", 0, 0, 0], ["Nb", "2i", 0.4292, 0.5693, 0.7163], ["W", "2i", 0.1465, 0.8607, 0.5682], ["Mo", "2i", 0.2876, 0.7167, 0.1467]], "relaxed_in": "r²SCAN", "starting_structure": "a calculated one from the Alexandria database"}, "values": {"sites": {"Nb1": {"Vzz_1e21_V_per_m2": 4.32, "asymmetry": 0.57, "Vzz_axis": "at 82° to its shortest bond (to Mo)", "isotope": "93Nb", "quadrupole_coupling_size_MHz": 33.4, "highest_NQR_line_MHz": 5.42}, "Nb2": {"Vzz_1e21_V_per_m2": 2.47, "asymmetry": 0.89, "Vzz_axis": "at 88° to its shortest bond (to Mo)", "isotope": "93Nb", "quadrupole_coupling_size_MHz": 19.1, "highest_NQR_line_MHz": 2.98}, "W": {"Vzz_1e21_V_per_m2": -4.16, "asymmetry": 0.8}, "Mo": {"Vzz_1e21_V_per_m2": 2.5, "asymmetry": 0.62, "isotope": "95Mo", "quadrupole_coupling_size_MHz": 1.33, "highest_NQR_line_MHz": 0.375}}}, "ground_state": {"method": "r²SCAN", "program": "dft", "energy_above_hull_meV_per_atom": 40, "magnetic_order": "none"}, "notes_on_the_results": {"notes": ["By Löwdin's projections, Nb1's d orbitals hold 4.37 electrons, and dxy + dx²−y² − (dxz + dyz)/2 − dz² is −0.05, with z along the axis of Vzz; Nb2's d orbitals hold 4.37 electrons, and dxy + dx²−y² − (dxz + dyz)/2 − dz² is −0.03, with z along the axis of Vzz. These counts move charge from anions to cations, so they compare only between sites with like neighbours, and to about 0.03 electron. A positive imbalance makes Vzz more positive, but uneven p orbitals, which aren't counted, often outweigh it.", "At W and Mo, a coarser mesh of k-points may change the gradient by up to a quarter, or by 0.04 × 10²¹ V/m² where it is small.", "Where the asymmetry is near 1, Vzz's sign and axis say little.", "The remaining notes are on the crystal's structure and ground state.", "Another structure of this formula, one from Alexandria in space group R-3m, lies 25 meV per atom below the crystal."]}, "run_times": {"this_property": ["r²SCAN single point with electric field gradients, 2 runs (7 atoms): 13 s (1,863 k-points) and 26 s (4,176 k-points) on 16 vCPUs (AMD EPYC).", "r²SCAN single point (7 atoms, 882 k-points): 24 s on 16 vCPUs (Intel Xeon).", "Together these used 17 vCPU-minutes."]}}